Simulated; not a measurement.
{"formula": "Bi2O3", "space_group": "P2_1/c", "property": "point defect", "of": {"defect": "Sn on Bi's site", "site": ["Bi", "4e", 0.0239, 0.1822, 0.3624]}, "method": {"name": "r²SCAN supercell at one k-point, searched from several starting structures in PBEsol, relaxed in VASP, given its energies by single points in our DFT code, corrected for its size, and set against HSE06's band edges", "program": "VASP 6.6.1 for the supercells' structures, with our DFT code for their energies, our DFT code for the band edges and the permittivity, and pydefect 0.10.1 for the correction", "known_error": "Twenty donors' levels were 0.15 eV from measured ones on average, but the seven deeper than 0.1 eV were 0.4 off and the worst 1.4; formation energies were 0.5 eV off for Schottky and Frenkel pairs, nearly all in halides, and a like calculation of neutral oxygen vacancies was 0.8 eV off. All those tests but the oxygen vacancies' had VASP's energies for the supercells, and not our DFT code's. The cells weren't relaxed again in our DFT code, which would usually change the energies only slightly. A capture's relaxation and emission peak are more sensitive to that."}, "notes": ["Only the nearest neighbours are listed, so longer bonds may be left out. In such a compound of Bi, HSE06's gap may be too wide as well as too narrow, and the levels' depths err with it. The edges' error also passes into the formation energies of charged states, and of those with a shallow or localised carrier.", "The remaining notes are on the crystal's structure and ground state.", "With spin–orbit coupling a gap in r²SCAN is usually too narrow, so it needn't be nearer the real one than the gap without."], "caution": "Some of these results are doubtful; see the notes after them.", "values": {"host_band_gap_eV": 3.37, "stable_charges": [1, -1], "transition_levels": [{"charges": "+1/-1", "above_valence_band_eV": 2.04, "below_conduction_band_eV": 1.33}], "formation_energy_with_fermi_level_at_valence_band_top_eV": {"+1": -0.7, "0": 1.68, "-1": 3.38}, "formation_energy_with_fermi_level_in_mid_gap_eV": 0.98, "growth_for_these_energies": {"favours_the_defect": "most", "chemical_potentials_from_elements_at_0_K_eV": {"Sn": -1.5, "Bi": 0.0}, "in_equilibrium_with": ["elemental Bi", "solid Bi₂Sn₂O₇ from OQMD"]}, "capture_of_a_carrier": {"charge_before": -1, "captures": "hole", "zero_phonon_line_eV": 1.7, "relaxation_energy_eV": 0.89, "mean_phonon_energy_meV": 39, "huang_rhys_factor": 22.6, "classical_barrier_to_nonradiative_capture_eV": 0.19, "emission_peak_if_radiative_eV": 0.82, "emission_width_at_300_K_eV": 0.55}}, "structure": {"cell": {"a": 5.869, "b": 8.224, "c": 7.514, "beta": 112.92}, "sites": [["Bi", "4e", 0.0239, 0.1822, 0.3624], ["Bi", "4e", 0.4588, 0.5418, 0.723], ["O", "4e", 0.2321, 0.5287, 0.991], ["O", "4e", 0.265, 0.5478, 0.373], ["O", "4e", 0.2771, 0.1964, 0.2086]], "relaxed_in": "r²SCAN", "starting_structure": "a measured one from the Crystallography Open Database"}, "ground_state": {"method": "r²SCAN", "program": "our DFT code", "energy_above_hull_meV_per_atom": 0, "magnetic_order": "none"}, "notes_on_the_results": {"notes": ["Charges from +1 to −1 were calculated, in a supercell of 60 atoms whose images lie 10.1 Å apart. There, at one mean-value k-point, away from Γ, VASP relaxed eight defect structures with PBEsol, and then, with r²SCAN, the best at each charge that the defect held. A relaxation stops, often at its first step in the second functional, once it is predicted to gain under 4 meV more in the first or 8 meV in the second, and that gain is counted. One that runs out of steps may have up to 50 meV left. The size correction (after Kumagai and Oba) uses a static permittivity of 22 to 42 by axis. Of two sites it is on the one that is lowest at a charge of −1, by 0.14 eV in PBEsol. Its other charges were started only there, and on another site its levels may differ.", "Aligned by the mean electrostatic potential, HSE06's valence-band top lies 0.45 eV below r²SCAN's, and its conduction-band bottom 0.18 eV above r²SCAN's, whose gap is 2.74 eV with the supercell's settings. These values leave out spin–orbit coupling, which narrows the ground state's gap by 0.28 eV. Unless it is said below, a deep level stays put while those edges move, so its depth changes by that edge's shift.", "The formation energies and levels are from single points in our DFT code with r²SCAN, at the same k-point, on the structures that VASP relaxed: the perfect cell's and the defect's at charges of +1, 0 and −1. The elements' energies are our DFT code's too, as the chemical potentials are. The structures, the spins, the orbitals that decide which states count and the relaxation that follows a capture are VASP's. So are r²SCAN's own gap and band edges above.", "The level (+1/−1) takes more than one electron at once (negative U), and there the charge 0 lies 0.34 eV higher.", "At a charge of −1, it has 4 O at 2.13 to 2.57 Å, where Bi had 4 O at 2.12 to 2.52 Å. At a charge of +1, it has 5 O at 2.02 to 2.18 Å, where Bi had 4 O at 2.12 to 2.52 Å, and lies 0.4 Å off the site.", "At a charge of −1 the defect can capture a hole from the valence-band top, which frees 1.70 eV. The atoms then move, by 4.7 amu^½ Å in mass-weighted distance, and give 0.89 eV to phonons, so the emission peaks at 0.82 eV. Of that relaxation, 0.25 eV is the correction for the cell's size, mostly for the ions' polarisation beyond it. The motion and its forces are only those within the cell. By the forces that set off that motion, the phonons' mean energy is 39 meV, and so the Huang–Rhys factor is 23. That makes the band 0.44 eV wide at half its height in the cold, and 0.55 eV at 300 K. The two states' parabolas cross 0.19 eV up, which is the classical barrier to capture without light. Any error in HSE06's gap passes into these energies. This capture is at the level (0/−1), 1.70 eV above the valence-band top and 1.67 eV below the conduction-band bottom. That isn't among the levels above, since the state at a charge of 0 misses being stable by 0.34 eV where it comes nearest. In that state, with one unpaired electron and 37% of the atoms' spin on one Sn, it has 5 O at 2.06 to 2.32 Å, where Bi had 4 O at 2.12 to 2.52 Å. Stiff modes rule the phonons' mean energy, so the Huang–Rhys factor is a lower bound. In our tests in GaN, this method's emission peaks were 0.15 to 0.9 eV too low.", "O₂ is taken as no richer than at 1000 K and 1 bar, and all else is at 0 K. With the Fermi level less than 0.70 eV above the valence-band top its energy is below zero, so it would form until it had pushed the Fermi level back.", "The remaining notes are on the crystal's structure and ground state.", "Without spin–orbit coupling, a wide gap in r²SCAN of an oxide of Bi is typically within about 10% of the measured edge of absorption."]}, "run_times": {"this_property": ["Our DFT code, r²SCAN single point, 5 runs: from 8 s (20 atoms, 36 k-points) to 1.8 min (60 atoms, 1 k-point, spin-polarised) on 4 vCPUs (Intel Xeon), summing to 4.1 min.", "Our DFT code, HSE06 single point with band energies (20 atoms, 36 k-points, bands at 4 k-points): 87 s on 16 vCPUs (AMD EPYC).", "Our DFT code, r²SCAN single point with band energies (20 atoms, 60 k-points, bands at 4 k-points): 14 s on 4 vCPUs (Intel Xeon).", "Our DFT code, r²SCAN DFPT Γ-point phonons, permittivity and Born charges with their ground state (20 atoms, 48 k-points, 48-point k-mesh for the density and further k-points of its own for the field's response): 55 s on 16 vCPUs (AMD EPYC).", "pydefect, finite-size charge corrections, 10 runs: 2 to 3 s each on 4 vCPUs (AMD EPYC), summing to 25 s.", "Its runs, timed or not, include those on the perfect crystal, and any on an element, but not those behind its hull of competing phases."]}}